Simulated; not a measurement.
{"formula": "LaCrAs2", "space_group": "R-3m", "property": "optical response and colour of a metal", "method": {"name": "r²SCAN", "program": "dft", "known_error": "In our tests on 21 metals, its reflectance near 633 nm missed the measured one by 4 percentage points in the median, but by 19 to 28 in copper, TiN and AuAl₂, and in an earlier test by 38 in VN."}, "notes": ["The spectrum is that of independent particles, without local fields or spin–orbit coupling. The free electrons' damping isn't calculated, but taken as 0.1 eV. The transitions between bands are smeared by 0.1 eV, and their lifetimes, which would smooth peaks and dips, are left out.", "A reflectance is a flat surface's at normal incidence, and the colour is that of its mirror reflection in daylight. They and ε are means over polarisations. The film is free-standing and has that mean ε, and the sunlight is AM1.5G. The sphere is far smaller than the wavelength, and a value for a range is a mean over photon energy.", "These are the figures of the magnetic order that is given, and can change much with that order. The plasma energy and colour can be far off if the moments are false. r²SCAN misplaces the f levels of La, so the transitions from or to them are unreliable.", "The remaining notes are on the crystal's structure and ground state.", "r²SCAN puts the magnetic metals Cr, Fe and Co too low in energy beside many of their compounds, so one that has been made can seem unstable, most of all where that element is among its competing phases.", "r²SCAN can give a metal moments that are too large, or that the real one lacks, and can choose the wrong order."], "caution": "Some of these results are doubtful; see the notes after them.", "values": {"unscreened_plasma_energy_of_free_electrons_eV": null, "polarisation_of_plasmon_and_onset": "none, as they are those of the mean ε", "lowest_plasmon_eV": null, "interband_onset_eV": 0.52, "reflectance_percent": {"450 nm": 44, "550 nm": 45, "633 nm": 46, "650 nm": 46}, "permittivity_at_633_nm": {"ε1": 9.4, "ε2": 17}, "interband_ε2": {"0.5 eV": 0.77, "0.75 eV": 8.6, "1 eV": 20, "1.25 eV": 19, "1.5 eV": 20, "2 eV": 17, "3 eV": 12, "5 eV": 9.9}, "colour_CIELAB": {"L*": 73, "a*": 2, "b*": 2, "C*": 2}, "sunlight_absorbed_by_an_opaque_piece_percent": 53, "daylight_through_a_10_nm_film_percent": 27, "width_of_hyperbolic_range_eV": 0.0, "absorption_of_a_small_sphere_in_water_um2_per_um3": {"400 to 700 nm": 13, "700 to 1350 nm": 3.6}, "mean_interband_ε2_from_800_to_2500_nm": 15}, "structure": {"cell": {"a": 4.074, "c": 18.558}, "sites": [["La", "3a", 0, 0, 0], ["Cr", "3b", 0, 0, 0.5], ["As", "6c", 0, 0, 0.232]], "relaxed_in": "r²SCAN", "starting_structure": "a calculated one from the Alexandria database"}, "ground_state": {"method": "r²SCAN", "program": "dft", "energy_above_hull_meV_per_atom": 89, "magnetic_order": "antiferromagnetic"}, "notes_on_the_results": {"notes": ["In this method it is a semimetal, whose few free carriers depend on how the Fermi level is smeared. Their plasma energy comes out about 0.9 eV, which is too rough to count as a value, and the plasmon gets none either.", "Up to 8 eV, the mean ε₂ of the transitions between bands has a local peak of 20 at 1.5 eV. It first reaches 1 at 0.52 eV.", "At 633 nm, depending on the polarisation, it reflects 47% across c and 44% along c, a contrast of 3 points.", "The absorption of a small sphere of it in water has no strong, clear peak between 0.5 and 5 eV, but rises to 50 μm² per μm³ by 5 eV. The sphere's plasmon needs ε₁ near −3.5 and a small ε₂.", "From 4.38 eV to 4.91 eV, ε₁ is negative for one polarisation and positive for another, and that is the widest of several such stretches. But to count as hyperbolic it has to be larger in size than ε₂ in both, and no such range is 0.05 eV wide. Within that stretch it comes nearest at 4.72 eV, where ε is −0.95 + 9.4i across c and 3.1 + 13i along c."]}, "run_times": {"this_property": ["r²SCAN single point with independent-particle optics (8 atoms, 1,352 k-points, 141 bands, k·p interpolation between the k-points, spin-polarised): 2.9 min on 16 vCPUs (Intel Xeon)."]}}